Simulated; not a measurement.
{"formula": "La3CoWO6S3", "space_group": "P6_3/m", "property": "large polarons", "method": {"name": "r²SCAN, by Fröhlich's model and Feynman's solution of it, from the band masses, the Born charges and the vibrations at Γ", "program": "dft", "known_error": "In our tests on six simple semiconductors and halides, the electrons' coupling lay within 20% of the value that follows from measurements in five (listed by Devreese, arXiv:cond-mat/0004497) and was half of it in CuCl (whose measured phonon we took from memory), and holes, edges of d or f bands and compounds of Pb, Bi or Po weren't tested."}, "notes": ["Spin–orbit coupling is left out. Where an edge is made of the levels of W, other than s levels, it can change that carrier's mass severalfold, and the other values change with the mass.", "Masses are in electron masses, at the polar phonons' energy from each band edge, and α is the Fröhlich coupling. The model leaves out short-range forces, which can trap a carrier whatever its α.", "Here k is in the reciprocal vectors of the cell that is given.", "The remaining notes are on the crystal's structure and ground state.", "The gap in r²SCAN is typically 20 to 30% too narrow, by our tests."], "caution": "Some of these results are doubtful; see the notes after them.", "values": {"electron_frohlich_coupling": null, "electron_polaron_binding_meV": null, "electron_polaron_mass_m_e": null, "hole_frohlich_coupling": 6.29, "hole_polaron_binding_meV": null, "hole_polaron_mass_m_e": null, "mean_longitudinal_polar_phonon_meV": 46}, "structure": {"cell": {"a": 9.385, "c": 5.539}, "sites": [["La", "6h", 0.4055, 0.09, 0.25], ["Co", "2b", 0, 0, 0], ["W", "2c", "1/3", "2/3", 0.25], ["O", "12i", 0.1626, 0.5265, 0.0259], ["S", "6h", 0.0441, 0.8318, 0.25]], "relaxed_in": "r²SCAN", "starting_structure": "a calculated one from the Alexandria database"}, "ground_state": {"method": "r²SCAN", "program": "dft", "energy_above_hull_meV_per_atom": 0, "magnetic_order": "none"}, "notes_on_the_results": {"notes": ["ε∞ is 6.81 and ε₀ is 23.0, and 1/ε∞ − 1/ε₀, as a mean over directions, is 0.104. The longitudinal polar modes that screen most lie between 22 and 78 meV. One mean stands for them only roughly.", "Electrons, at a point near k = (0.49, 0, 0.26): the conductivity mass is 2.5, and α uses ⟨√m⟩² = 2.7. Summed over the polar modes, α is 3.14, and with a mean phonon of 45 meV the length √(ħ/2mω) is 5.6 Å. The polaron is bound by 149 meV, and its mass is 7.6. With the band's anisotropy, the coupling adds to the polaron's mass, to first order, as α = 5.02 would in a round band. By direction and band, the masses run from about 0.78 to 24 or more, so one mass stands for them only roughly. So heavy a carrier, with so short a length, may really be a small polaron, which this model doesn't describe. The band is no ellipsoid, and by a rough estimate its warping could change the polaron's mass by over a fifth. None of these numbers for the electrons counts as a value, since in some directions their band turns back short of the energy at which its mass is fitted, so that the fitted masses jump from one direction to the next.", "Holes, at Γ: the conductivity mass is 14, and α uses ⟨√m⟩² = 11, over 2 bands. Summed over the polar modes, α is 6.29, and with a mean phonon of 45 meV the length √(ħ/2mω) is 2.8 Å. The polaron is bound by 323 meV, and its mass is 160. With the band's anisotropy, the coupling adds to the polaron's mass, to first order, as α = 7.64 would in a round band. The bands' mixing, which is left out, would make the polaron heavier. By direction and band, the masses run from about 0.52 to 31 or more, so one mass stands for them only roughly. The polaron's binding and mass count as no value, since so strongly coupled a carrier may well trap itself and hop, which a large polaron's model doesn't describe. Many carriers would lie further from the edge than the band was followed, so the conductivity mass and the polaron's mass are rough.", "Each band within 0.12 eV of an edge is calculated out to 0.4 Å⁻¹ from it, and interpolated smoothly between the calculated directions. The conductivity mass is from the carriers' mean squared speed in those bands, by Boltzmann's weights. Their kT is set to two fifths of the phonons' energy, so that a parabolic band's current would be carried at that energy.", "For the coupling and the range of masses, a band is taken as a parabola in each direction, which understates α and the polaron's mass where it flattens further out. Where it doesn't reach the phonons' energy, the parabola is fitted where it comes nearest to that, and is rough. In the coupling, a split-off band counts by its Boltzmann factor at 300 K, or is left out if it's over 0.04 eV away and flat in some direction. A polaron's mass is the conductivity mass times the factor that Feynman's whole solution gives for the ellipsoid that best fits its band.", "With so narrow a calculated gap, ε∞ and a light band's mass can be far off, and the polarons' values with them."]}, "run_times": {"this_property": ["r²SCAN DFPT Γ-point phonons, permittivity and Born charges with their ground state (28 atoms, 96 k-points, further k-points of its own for the field's response): 2.5 min on 16 vCPUs (AMD EPYC).", "r²SCAN single point with band energies, 2 runs (28 atoms, 36 k-points): 24 s (bands at 49 k-points) and 66 s (bands at 393 k-points) on 16 vCPUs (Intel Xeon).", "r²SCAN single point with band energies (28 atoms, 36 k-points, bands at 1 k-point): 73 s on 4 vCPUs (Intel Xeon).", "Together these used 68 vCPU-minutes."]}}